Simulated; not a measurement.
{"formula": "Sc2NiAgC", "space_group": "P4/mmm", "property": "magnetic moments under pressure", "method": {"name": "r²SCAN, from cells of slightly less and more volume with the shape and atoms relaxed, at 0 K", "program": "dft", "known_error": "In our tests of r²SCAN on three strongly magnetic metals, the net moment's fall with pressure was within 12% of the measured one in two of them, but three times too small in YFe₂, and in 29 crystals whose d ln m/d ln V was 1 or more, another meta-GGA found no magnetic order in half, and typically differed by a factor of two in the rest."}, "caution": "The crystal's structure or ground state is in some doubt; see the notes after the results.", "structure": {"cell": {"a": 4.582, "c": 3.68}, "sites": [["Sc", "2e", 0, 0.5, 0.5], ["Ni", "1a", 0, 0, 0], ["Ag", "1c", 0.5, 0.5, 0], ["C", "1b", 0, 0, 0.5]], "relaxed_in": "r²SCAN", "starting_structure": "a calculated one from the Alexandria database"}, "values": {"log_moment_slope_with_log_volume": 8.92, "hydrostatic_bulk_modulus_GPa": 125}, "ground_state": {"method": "r²SCAN", "program": "dft", "energy_above_hull_meV_per_atom": 62, "magnetic_order": "antiferromagnetic", "kind_of_order_is_decided_in_this_method": false}, "notes_on_the_results": {"notes": ["With 2% less and more volume (steps of 0.02 in ln V), and the shape and atoms relaxed, in the same magnetic order, the pressure changes by +2.60 and −2.39 GPa, which is a bulk modulus of 125 GPa. Each 1% of volume changes a by 0.39% and c by 0.22%.", "The integral of the spin density's size, which is 0.10 μB per atom, changes by −19.83% when squeezed and by +15.86% when stretched, so d ln m/d ln V is 8.92.", "The remaining notes are on the crystal's structure and ground state.", "The magnetic order is undecided, since the lowest states are too close to rank with confidence. Only some starts reach its moments, and DFT often gives such a metal moments that the real one lacks, so this one's may not be real."]}, "run_times": {"this_property": ["r²SCAN relaxation in a fixed cell, 6 runs (10 atoms, 560 k-points, spin-polarised, 1 step): 21 to 28 s each on 16 vCPUs (AMD EPYC), summing to 2.4 min."]}}